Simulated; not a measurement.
{"formula": "LiMnSnS4", "space_group": "Imma", "property": "magnetic ground state among collinear orders", "method": {"name": "r²SCAN", "program": "dft", "known_error": "On insulators without a U in our tests, it told rightly whether a magnet has a net moment or is an antiferromagnet in 124 of 135, missed measured ordered moments by 0.4 μB on average, and gave an order to 9 of 22 that really have none. Its competing phases and elements may have used any of our builds. Put on one zero, their energies agreed within 0.13 meV per atom in nine of ten, but about one magnetic run in fifty ended in another state."}, "notes": ["The moments are spins alone, and a site's is that within a sphere whose radius is about 0.4 of its atom's shortest bond.", "The values with spin–orbit coupling rest on a further run, with no atom moved and the spins started along c. All the others leave it out."], "caution": "Some of these results are doubtful; see the notes after them.", "values": {"magnetic_order": "antiferromagnetic", "kind_of_order_is_decided_in_this_method": true, "net_moment_μB_per_formula_unit": 0.0, "site_moments_μB": {"Mn": [3.68, -3.68]}, "with_spin_orbit": {"sizes_of_spin_moments_μB": {"Mn": 3.68}}, "without_it_on_the_same_k_points": {"sizes_of_spin_moments_μB": {"Mn": 3.68}}, "list_of_orders": [{"order": "the ground state's order (spins opposed in all of the Mn–Mn pairs at 3.54 Å and all at 6.57 Å)", "energy_meV_per_magnetic_atom": -23}, {"order": "spins opposed in all of the Mn–Mn pairs at 3.54 Å and half at 6.57 Å", "energy_meV_per_magnetic_atom": -11.0}, {"order": "parallel spins", "energy_meV_per_magnetic_atom": 0}, {"order": "spins opposed in half of the Mn–Mn pairs at 3.54 Å and half at 6.57 Å", "energy_meV_per_magnetic_atom": 0.4}]}, "structure": {"cell": {"a": 7.074, "b": 7.334, "c": 10.892}, "sites": [["Li", "4e", 0, 0.25, 0.6418], ["Mn", "4c", 0.25, 0.25, 0.25], ["Sn", "4a", 0, 0, 0], ["S", "8h", 0, 0.0303, 0.2391], ["S", "8i", 0.2529, 0.25, 0.4954]], "relaxed_in": "r²SCAN", "starting_structure": "a calculated one from the Alexandria database"}, "ground_state": {"method": "r²SCAN", "program": "dft", "energy_above_hull_meV_per_atom": 4}, "notes_on_the_results": {"notes": ["By their coarse meshes of k-points, the list's energies can be several meV off.", "Spins are opposed in all of the Mn–Mn pairs at 3.54 Å. The spins form alternating (101) layers, 3.0 Å apart.", "This is the lowest state found from 16 collinear starts. The list's distances and energies, per Mn, are from rougher runs with fewer k-points, on one structure close to the final one. With the two compared states relaxed and with the full k-points, this state lies 22 meV per Mn below parallel spins. The list leaves out further states, from +2.3 up. In the list, the state at 0 is a metal.", "Calculated moments can open a gap as narrow as this crystal's in one that is really a metal, as r²SCAN's do in TaSe₂, though a real gap may also be wider."]}}